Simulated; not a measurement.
{"formula": "C14H12Fe2N2O6", "space_group": "P2_1/c", "property": "relaxed structure and formation energy", "method": {"name": "r²SCAN+rVV10", "program": "dft", "known_error": "On molecular and organic crystals with hydrogen in our tests, none with a Hubbard U, it put 14 formation energies 0.1 eV per atom below their measured enthalpies, and made volumes 5% too small, on average. Its competing phases and elements may have used any of our builds. Put on one zero, their energies agreed within 0.13 meV per atom in nine of ten, but about one magnetic run in fifty ended in another state."}, "notes": ["The hull is built from a list of measured and predicted phases of these elements, in the same method. Most of those were relaxed by a learned potential and then loosely by DFT, which in a few left the potential's cell as it was.", "In our tests the cohesive energies of 22 transition metals missed by 0.4 eV per atom on average, and a compound carries its elements' errors in proportion.", "The formation energy leaves out zero-point energy, which matters with so much hydrogen.", "The cohesive energy is relative to free atoms, and not to free molecules.", "An organic compound can lie far above the hull and still keep, since its bonds change only over high barriers.", "The groups are judged by their atoms' distances, and leave out bonds to metals.", "A label such as H1 counts that element's sites, in the structure's order.", "The formation energy is relative to N₂ molecules, H₂ molecules, ferromagnetic bcc Fe, graphite and O₂ molecules.", "Our list of phases has no other structure of this formula, so none was compared.", "In a crystal of molecules, the gap in r²SCAN+rVV10 was typically 35 to 45% narrower than by G₀W₀ in our tests."], "values": {"formation_energy_eV_per_atom": -0.27, "energy_above_hull_meV_per_atom": 323, "cohesive_energy_eV_per_atom": 5.06, "band_gap_eV": 2.54, "gap_is_direct": false, "least_direct_gap_eV": 2.57, "density_g_per_cm3": 1.77, "volume_Å3_per_atom": 10.81, "magnetic_order": "none", "covalent_groups_of_non_metals_per_formula_unit": {"C8H12N2": 1, "CO": 6}, "dimensions_of_bonding": 0, "is_polar": false, "nearest_neighbours_Å": {"H–C": 1.08, "C–O": 1.15, "N–C": 1.29, "Fe–C": 1.75}, "neighbours": {"N": "1 C at 1.29 Å, 1 N at 1.41 Å (C–N–N 112°) and 1 Fe at 2.00 Å", "H1, H2, H3, H4, H5 and H6": "1 C at 1.08 to 1.09 Å", "Fe": "5 C (3 at 1.75 to 1.78 and 2 at 2.04 Å) and 1 N at 2.00 Å", "C1": "1 H at 1.09 Å, 1 N at 1.29 Å and 1 C at 1.44 Å (N–C–C 122°)", "C2, C5 and C6": "1 O at 1.15 Å and 1 Fe at 1.75 to 1.78 Å (O–C–Fe 175 to 178°)", "C3": "3 H at 1.09 Å and 1 C at 1.50 Å", "C4 and C7": "1 H at 1.08 to 1.09 Å, 2 C at 1.44 to 1.50 Å (C–C–C 117 to 119°) and 1 Fe at 2.04 Å", "O1, O2 and O3": "1 C at 1.15 Å"}, "lowest_mixture_of_other_formulas": [{"formula": "C", "share_of_atoms": 0.384}, {"formula": "NH3·H2O", "space_group": "Pbca", "share_of_atoms": 0.324, "formation_energy_eV_per_atom": -0.675}, {"formula": "Fe3O4", "space_group": "Fd-3m", "share_of_atoms": 0.13, "formation_energy_eV_per_atom": -1.677, "structure_is_from": "the Materials Project"}, {"formula": "H2O", "space_group": "R-3", "share_of_atoms": 0.083, "formation_energy_eV_per_atom": -1.067, "structure_is_from": "the Materials Project"}, {"formula": "(NH4)2CO3·H2O", "space_group": "Pnma", "share_of_atoms": 0.079, "formation_energy_eV_per_atom": -0.855, "structure_is_from": "OQMD"}], "energy_above_that_mixture_meV_per_atom": 323}, "structure": {"cell": {"a": 6.933, "b": 13.381, "c": 10.131, "beta": 124.08}, "sites": [["N", "4e", 0.0414, 0.0479, 0.4981], ["H", "4e", 0.0511, 0.669, 0.1455], ["H", "4e", 0.1753, 0.0099, 0.2643], ["H", "4e", 0.1911, 0.0511, 0.1051], ["H", "4e", 0.2362, 0.1362, 0.252], ["H", "4e", 0.4361, 0.5916, 0.3576], ["H", "4e", 0.3874, 0.552, 0.0436], ["Fe", "4e", 0.3382, 0.0883, 0.6999], ["C", "4e", 0.1079, 0.5972, 0.1292], ["C", "4e", 0.1619, 0.1429, 0.7579], ["C", "4e", 0.2688, 0.0593, 0.2326], ["C", "4e", 0.3427, 0.5616, 0.2379], ["C", "4e", 0.4175, 0.1732, 0.6051], ["C", "4e", 0.4028, 0.6153, 0.6177], ["C", "4e", 0.4745, 0.5384, 0.1706], ["O", "4e", 0.0409, 0.1754, 0.7913], ["O", "4e", 0.2302, 0.6352, 0.5005], ["O", "4e", 0.4839, 0.226, 0.5491]], "relaxed_in": "r²SCAN+rVV10", "before_relaxation": {"source": "a measured one from the Crystallography Open Database", "space_group": "P2_1/c", "cell": {"a": 7.041, "b": 13.638, "c": 10.794, "beta": 124.44}, "sites": [["N", "4e", 0.0419, 0.0479, 0.4999], ["H", "4e", 0.0564, 0.6533, 0.1406], ["H", "4e", 0.1967, 0.0124, 0.2603], ["H", "4e", 0.2127, 0.0471, 0.128], ["H", "4e", 0.2421, 0.1231, 0.2466], ["H", "4e", 0.3929, 0.5535, 0.3297], ["H", "4e", 0.4035, 0.5116, 0.0769], ["Fe", "4e", 0.3302, 0.0878, 0.6937], ["C", "4e", 0.1029, 0.5948, 0.1212], ["C", "4e", 0.1521, 0.1462, 0.745], ["C", "4e", 0.2715, 0.0569, 0.2319], ["C", "4e", 0.335, 0.5606, 0.2285], ["C", "4e", 0.4144, 0.1735, 0.6078], ["C", "4e", 0.419, 0.6142, 0.6283], ["C", "4e", 0.4725, 0.538, 0.1726], ["O", "4e", 0.0407, 0.1802, 0.779], ["O", "4e", 0.2551, 0.632, 0.5134], ["O", "4e", 0.4787, 0.226, 0.5562]]}}, "measured": ["Measured at an unlisted temperature: a = 7.041 Å, b = 13.638 Å, c = 10.794 Å and β = 124.44° (Son et al., Organometallics, 2002; COD 4077079). The relaxed volume is 8.9% smaller. In the measured cell, the relaxed fractional coordinates put every atom but H within 0.16 Å of its measured place, and every H within 0.64 Å. A measured place of H is often rough, above all where it was found with X-rays, which hardly see H and put it too near the atom that it is bonded to."], "notes_on_the_results": {"notes": ["DFT reaches this structure both by itself and after a learned potential has taken the relaxation's first steps. No distortion of lower symmetry was looked for, except any that an order of spins or orbitals brings, so the crystal may be unstable against one.", "Its volume ends 9% smaller and its cell's c ends 6% shorter than in the measured structure from which it began. The calculation leaves out thermal and zero-point expansion.", "The strongest bonds, judged by their lengths, form separate Fe₂C₁₄O₆N₂H₁₂ groups, and the shortest contact between those is H–O at 2.37 Å. Between atoms other than H it is O–O at 2.96 Å.", "No moments survive from a start with parallel spins.", "The band gap is indirect, from the zone-boundary point k = (0.5, 0, 0) to the zone-boundary point k = (0, 0, 0.5). The least direct gap lies at a point near k = (0.2, 0, 0.29). Here k is in the reciprocal axes of the conventional cell."]}, "run_times": {"relaxation_and_ground_state": ["The learned potential PET-OMat, first guess at the structure, which DFT may not use (72 atoms): 28 s on 4 vCPUs (AMD EPYC).", "r²SCAN+rVV10 single point, 2 runs (72 atoms, 12 k-points, spin-polarised): 30 to 31 s each on 16 vCPUs (Intel Xeon).", "r²SCAN+rVV10 relaxation, 5 runs (72 atoms): from 18 s (8 k-points, 8 steps) to 72 s (12 k-points, 16 steps) on 16 vCPUs (Intel Xeon), summing to 3.3 min.", "r²SCAN+rVV10 single point with band energies, 3 runs (72 atoms, 20 k-points): from 28 s (bands at 14 k-points) to 41 s (bands at 74 k-points) on 16 vCPUs (Intel Xeon), summing to 98 s.", "Together these used 97 vCPU-minutes."]}}